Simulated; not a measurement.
{"formula": "TiVBi", "space_group": "I4/mmm", "property": "magnetic ground state among collinear orders", "method": {"name": "r²SCAN+rVV10", "program": "dft", "known_error": "On metals of V to Ni other than oxides and halides in our tests, it told rightly whether a magnet has a net moment or is an antiferromagnet in 82 of 96, made strong magnets' net moments 14% too large on average, and gave moments to 13 of 22 that have no magnetic order. Its competing phases and elements may have used any of our builds. Put on one zero, their energies agreed within 0.13 meV per atom in nine of ten, but about one magnetic run in fifty ended in another state."}, "notes": ["The moments are spins alone, and a site's is that within a sphere whose radius is about 0.4 of its atom's shortest bond.", "The values with spin–orbit coupling rest on a further run, with no atom moved and the spins started along c. All the others leave it out.", "Plain r²SCAN's moments in the antiferromagnetic metals that we tested were about right where the measured ones are large, but 1 to 2 μB too high where those are about 2 μB or less. Plain r²SCAN also gives moments, small or large, to many metals that have no magnetic order."], "caution": "Some of these results are doubtful; see the notes after them.", "values": {"magnetic_order": "antiferromagnetic", "kind_of_order_is_decided_in_this_method": true, "net_moment_μB_per_formula_unit": 0.0, "site_moments_μB": {"Ti": [0.47, -0.47], "V": [1.49, -1.49]}, "with_spin_orbit": {"sizes_of_spin_moments_μB": {"Ti": 0.48, "V": 1.48}}, "without_it_on_the_same_k_points": {"sizes_of_spin_moments_μB": {"Ti": 0.48, "V": 1.48}}, "list_of_orders": [{"order": "the ground state's order (spins opposed in all of the V–V pairs at 2.71 Å and none of the Ti–Ti pairs at 7.43 Å)", "energy_meV_per_magnetic_atom": -87}, {"order": "spins opposed in all of the V–V pairs at 2.71 Å and all of the Ti–Ti pairs at 7.43 Å", "energy_meV_per_magnetic_atom": -79}, {"order": "spins opposed in half of the V–V pairs at 2.71 Å and all of the Ti–Ti pairs at 7.43 Å (0.2 μB on Ti and 1.1 μB on V)", "energy_meV_per_magnetic_atom": -13.9}, {"order": "parallel spins (0.4 μB on V)", "energy_meV_per_magnetic_atom": 0}]}, "structure": {"cell": {"a": 3.369, "c": 22.9}, "sites": [["Ti", "4e", 0, 0, 0.1623], ["V", "4e", 0, 0, 0.2781], ["Bi", "4e", 0, 0, 0.4175]], "relaxed_in": "r²SCAN+rVV10", "starting_structure": "a calculated one from the Alexandria database"}, "ground_state": {"method": "r²SCAN+rVV10", "program": "dft", "energy_above_hull_meV_per_atom": 112}, "notes_on_the_results": {"notes": ["By their coarse meshes of k-points, the list's energies can be several meV off.", "Spins are opposed in all of the V–V pairs at 2.71 Å and in none at 3.37 Å. The spins form (001) layers 1.3 to 10.2 Å apart, two up and two down.", "This is the lowest state found from 26 collinear starts. The list's distances and energies, per V, are from rougher runs with fewer k-points, on one structure close to the final one. With the two compared states relaxed and with the full k-points, this state lies 58 meV per V below the state without moments. The list leaves out further states, from +2.1 up."]}}